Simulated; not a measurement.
{"formula": "BiMg2O4", "space_group": "Fd-3m", "property": "magnetic moments under pressure", "method": {"name": "r²SCAN, from cells of slightly less and more volume with the shape and atoms relaxed, at 0 K", "program": "dft", "known_error": "In our tests of r²SCAN on three strongly magnetic metals, the net moment's fall with pressure was within 12% of the measured one in two of them, but three times too small in YFe₂, and in 29 crystals whose d ln m/d ln V was 1 or more, another meta-GGA found no magnetic order in half, and typically differed by a factor of two in the rest."}, "notes": ["The values leave out spin–orbit coupling.", "The remaining notes are on the crystal's structure and ground state.", "Without a U, r²SCAN can turn an insulating oxide or halide with moments into a metal.", "r²SCAN can give a metal moments that are too large, or that the real one lacks, and can choose the wrong order."], "caution": "The crystal's structure or ground state is in some doubt; see the notes after the results.", "structure": {"origin_choice": 2, "cell": {"a": 8.837}, "sites": [["Bi", "8a", 0.125, 0.125, 0.125], ["Mg", "16d", 0.5, 0.5, 0.5], ["O", "32e", 0.2637, 0.2637, 0.2637]], "relaxed_in": "r²SCAN", "starting_structure": "a calculated one from the Open Quantum Materials Database"}, "values": {"log_moment_slope_with_log_volume": 0.34, "hydrostatic_bulk_modulus_GPa": 134}, "ground_state": {"method": "r²SCAN", "program": "dft", "energy_above_hull_meV_per_atom": 59, "magnetic_order": "antiferromagnetic"}, "notes_on_the_results": {"notes": ["With 2% less and more volume (steps of 0.02 in ln V), and the shape and atoms relaxed, in the same magnetic order, the pressure changes by +2.79 and −2.57 GPa, which is a bulk modulus of 134 GPa.", "The integral of the spin density's size, which is 0.13 μB per atom, changes by −0.68% when squeezed and by +0.67% when stretched, so d ln m/d ln V is 0.34.", "The remaining notes are on the crystal's structure and ground state.", "By the formula's charges, its Bi has a partly filled s shell, so in the real crystal those ions may split into two valences, and have no moments. In our tests the lowest forms of BaBiO₃, SrBiO₃ and BiO₂ had two Bi sites and no moments."]}, "run_times": {"this_property": ["r²SCAN relaxation in a fixed cell, 8 runs (28 atoms, 256 k-points, spin-polarised): from 38 s (2 steps) to 56 s (4 steps) on 16 vCPUs (AMD EPYC), summing to 6.2 min."]}}